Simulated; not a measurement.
{"formula": "Zr5BSb3", "space_group": "P6_3/mcm", "property": "electric field gradients and quadrupole couplings", "method": {"name": "r²SCAN", "program": "dft", "known_error": "In our tests on 74 crystals, 83 quadrupole couplings of various elements lay typically 10% from the measured ones, and within 25% four times in five, though small ones can be far off."}, "notes": ["The gradients are for atoms at rest. Vzz is the tensor's principal value of largest size. A coupling is the size of eQVzz/h, for the isotope's tabulated quadrupole moment Q (Stone, IAEA, INDC(NDS)-0833, 2021). A site's number counts its element's sites in the structure's order.", "Spin–orbit coupling is left out, which can move the gradients at and beside Sb. In our tests it moved some heavy elements' by next to nothing, and Bi's in Bi₂Se₃ by over half."], "caution": "Some of these results are doubtful; see the notes after them.", "structure": {"cell": {"a": 8.492, "c": 5.789}, "sites": [["Zr", "4d", "1/3", "2/3", 0], ["Zr", "6g", 0.2334, 0, 0.25], ["B", "2b", 0, 0, 0], ["Sb", "6g", 0.601, 0, 0.25]], "relaxed_in": "r²SCAN", "starting_structure": "a calculated one from the Open Quantum Materials Database"}, "values": {"sites": {"Zr1": {"Vzz_1e21_V_per_m2": -2.51, "asymmetry": 0.0, "isotope": "91Zr", "quadrupole_coupling_size_MHz": 10.7, "highest_NQR_line_MHz": 3.21}, "Zr2": {"Vzz_1e21_V_per_m2": -3.82, "asymmetry": 0.47, "isotope": "91Zr", "quadrupole_coupling_size_MHz": 16.3, "highest_NQR_line_MHz": 4.69}, "B": {"Vzz_1e21_V_per_m2": 0.57, "asymmetry": 0.0, "isotope": "11B", "quadrupole_coupling_size_MHz": 0.564, "highest_NQR_line_MHz": 0.282}, "Sb": {"Vzz_1e21_V_per_m2": -13.1, "asymmetry": 0.74, "Vzz_axis": "at right angles to c", "isotope": "121Sb", "quadrupole_coupling_size_MHz": 172, "highest_NQR_line_MHz": 47.6}}}, "ground_state": {"method": "r²SCAN", "program": "dft", "energy_above_hull_meV_per_atom": 0, "magnetic_order": "none"}, "notes_on_the_results": {"notes": ["By Löwdin's projections, Sb's p orbital along the axis of Vzz holds 1.27 electrons, and the two across it 1.18 each on average. These counts move charge from anions to cations, so they compare only between sites with like neighbours, and to about 0.03 electron. In our tests an imbalance of under 0.2 electron followed the gradient poorly.", "At Zr1, Zr2 and B, a coarser mesh of k-points may change the gradient by up to a quarter, or by 0.04 × 10²¹ V/m² where it is small."]}, "run_times": {"this_property": ["r²SCAN single point with electric field gradients, 2 runs (18 atoms): 10 s (324 k-points) and 14 s (704 k-points) on 16 vCPUs (AMD EPYC).", "r²SCAN single point (18 atoms, 324 k-points): 14 s on 16 vCPUs (AMD EPYC).", "Together these used 10 vCPU-minutes."]}}